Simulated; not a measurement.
{"formula": "SrCoAs2", "space_group": "Cmcm", "property": "magnetocrystalline anisotropy and orbital moments", "method": {"name": "r²SCAN with spin–orbit coupling, in the projected form, by second variation, summed by tetrahedra", "program": "dft", "known_error": "On 20 ferromagnetic metals in our tests, given their measured structures and orders, it had the measured easy direction for 16 and the anisotropy constant within a factor of two for 10, but another order can reverse its sign. r²SCAN has no unique form for spins that can tilt. On 60 random magnets with small cells, in the DFT code but with smearing, older PAW data and coarser k-meshes, the spin–orbit part in its multicollinear form, which we trust less, differed from the projected form's by a median of 21%, and had the other sign for 6. In the projected form, second variation came within 10% of self-consistent runs for 56 of the 58 of those that had both."}, "notes": ["In the calculated order, spins are opposed in half of the Co–Co pairs at 3.72 Å and in all at 4.39 Å. The real crystal's pattern can be another.", "The anisotropy is for 0 K, and includes the dipolar energy. We haven't tested the orbital moments against measurements.", "The remaining notes are on the crystal's structure and ground state.", "r²SCAN puts the magnetic metals Cr, Fe and Co too low in energy beside many of their compounds, so one that has been made can seem unstable, most of all where that element is among its competing phases.", "r²SCAN can give a metal moments that are too large, or that the real one lacks, and can choose the wrong order."], "caution": "The crystal's structure or ground state is in some doubt; see the notes after the results.", "values": {"anisotropy_constant_MJ_per_m3": 0.23, "anisotropy_energy_meV_per_magnetic_atom": 0.12, "easy_axis": "[0.09 0.07 1]", "hard_axis": "[0.13 1 −0.94]", "direction_is_clear_of_the_k_point_error": true, "orbital_moments_μB": {"spins along [0.09 0.07 1]": {"Co": 0.074}, "spins along [1 −0.01 −0.08]": {"Co": 0.056}}}, "structure": {"cell": {"a": 4.39, "b": 16.407, "c": 4.417}, "sites": [["Sr", "4c", 0, 0.1047, 0.25], ["Co", "4c", 0, 0.3119, 0.25], ["As", "4c", 0, 0.452, 0.25], ["As", "4c", 0, 0.7494, 0.25]], "relaxed_in": "r²SCAN", "starting_structure": "a calculated one from the Alexandria database"}, "ground_state": {"method": "r²SCAN", "program": "dft", "energy_above_hull_meV_per_atom": 68, "magnetic_order": "antiferromagnetic"}, "notes_on_the_results": {"notes": ["Spin–orbit coupling is added to the collinear state by second variation. In r²SCAN the spin moments within atomic spheres are Co ±0.96 μB.", "The easiest direction is [0.09 0.07 1]. Spins along [1 −0.01 −0.08] cost 0.116 meV per magnetic atom more, and along [0.13 1 −0.94], the hardest, 0.237. The barrier between the first two is K = 0.233 MJ/m³, to within about 0.015 from the k-points and how they are summed. The order has less symmetry than the crystal, and this is for the domain whose spins are reversed by the shortest step along [1 −1 0] and kept by that along [110].", "In meV per magnetic atom, the energy along [1 −0.01 −0.08] less that along [0.09 0.07 1] is made of +0.116 from spin–orbit coupling in second variation with smearing, +0.000 from removing the smearing and +0.000 from the dipolar fields between the atoms (without a sample's shape). Half the change in each element's spin–orbit energy is Sr +0.003, Co +0.087, As +0.027. That splits what two elements cause together equally between them, and would add up to the first part if second order were exact.", "Orbital moments are means over a site's atoms, projected on orthogonalised (Löwdin) atomic orbitals, in second variation, and positive where parallel to the atom's spin.", "The dipolar part is summed over the spin density of the run without spin–orbit coupling. It leaves out each atom's field on itself, taking an atom to be all the points that lie nearest to it.", "In its projected form, r²SCAN sees the spin density only along the direction that is being tested, so a tilt of the spins away from that direction has no exchange field.", "The finest k-mesh has 1,152 points. The directions' energies are summed on it by tetrahedra, which have no smearing but converge more slowly with the k-mesh. The density, the spin and orbital moments and the elements' shares have a Gaussian smearing of 0.1 eV. The PAW data and the cutoff, of 561 eV, are the defaults of the DFT code.", "The remaining notes are on the crystal's structure and ground state.", "In its magnetic order, a distortion strains the crystal by up to 0.8% and shifts atoms by up to 0.04 Å, which is averaged out in the structure that is given."]}, "run_times": {"this_property": ["r²SCAN single point (16 atoms, 144 k-points, spin-polarised): 27 s on 16 vCPUs (Intel Xeon).", "NumPy and SciPy, dipolar sum over the spin density: 4 s on 16 vCPUs (Intel Xeon).", "r²SCAN single point with force-theorem magnetic anisotropy, continued from the converged state (16 atoms, 144 k-points, 1,152-point k-mesh for the non-self-consistent bands, spin-polarised): 7.8 min on 16 vCPUs (Intel Xeon).", "Together these used 2.2 vCPU-hours."]}}